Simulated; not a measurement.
{"title": "Electromigration: the electrons' wind on Hf as it jumps into a vacancy of Hf2Si", "method": "Plane-wave PAW DFT, at 570 eV with a Fermi–Dirac smearing of 0.1 eV and no spin–orbit coupling, in a cell of 96 sites at the cold lattice. r²SCAN relaxed this named jump's ends, from shaken starts, and its path, by a nudged elastic band of five images that also tried three routes to the side, and searched its start and top for lower electronic states. Other routes through the crystal weren't searched here. On a spline through that band, and with no further relaxation, 11 images (half of them by symmetry) gave self-consistent Hamiltonians on 4×4×4 k-points, which the program projected on s, p and d orbitals on 2×2×2. The highest energy is that of a parabola through the top three. The wind is from our own script, and not from that program. It sets each Hamiltonian into the infinite crystal, solves for the scattered waves at the Fermi level (broadened by 0.06 eV) to all orders, fills them as a current would with one relaxation time for all, and sums their work on the atom and its yielding neighbours. Between images it interpolates the Hamiltonians by a cubic, and takes more points of that wherever the force peaks. PBEsol, RPBE and LAK take the same path, scaled to each one's own volume of the crystal, and start from the same spin state. This is a jump in the bulk, whereas atoms in a thin line mostly move along its boundaries and faces. LAK's energies aren't given.", "our tests": "From cells of 64 sites to ones of 108 or 125, r²SCAN's K changed by 1 to 11% for the own atoms of Al, Cu and Mo, by 9 µΩ·cm (over half of a value near zero) for Rh's, and by 40% for Ni in NiAl. From about 100 sites to twice as many, it changed by 7% for that jump and by 4% for one of Al in CuAl2. Twice as many images changed it by 2% or less for Mn in Cu and Nb in Al3Nb, by 3 and 12 µΩ·cm (17% and nearly all, of values near zero) for Ir in IrAl and Rh in RhSi, and by 6 to 48% for Co in Cu, Rh, Ir, W and Co2Si, whose electronic state seems to switch on the way. A band of 11 images changed it by at most 5% in five crooked jumps, and twice the broadening raised Mo's by 11%. On unrelaxed jumps in PBEsol, a rough second route through the program's own linear response gave the force at the top within about 15% in Cu and Al and 35% in Mo. The single relaxation time is untested, and matters most where electrons and holes nearly cancel.", "lab check": "This method missed its lab check. Against 14 firmly measured effective charges times resistivities, nearly all in noble or simple metals, the main method had the wrong sign in 1 (sodium, whose cold cell distorted), and erred by a factor of 1.7 on average, with a wrong sign counted as tenfold. Against 14 less certain ones it had the wrong sign in 4, and the factor was 3.3. In transition metals its sign was wrong in 3 of 4. Most measurements include the direct force, and laboratories differ severalfold. We found none for Ru, Mo, Rh, Ir, W or a compound.", "host": {"formula": "Hf2Si", "structure": "CuAl2 type", "space group": "I4/mcm (140)", "a, b and c in r²SCAN, Å": [6.556, 6.556, 5.174]}, "jump": {"sites": "from the Hf site to another", "length, Å": 3.11, "in units of a, b and c": [0.19, -0.19, -0.5], "its path, in r²SCAN": "With its copies this jump leads only along chains. By itself it then carries matter only that way, so K along the jump needn't be that of the drift."}, "result": {"about": "K is the current's work over the whole jump, divided by the jump's length, the charge e and the current density. It's negative where the atom is pushed along the electrons' flow, towards the anode, and K over the metal's resistivity is the wind's part of this jump's effective charge Z*. The field's direct force isn't in it. An element's measured Z* combines all the jumps that carry it through the crystal, and a solute's also has the flow of vacancies around it.", "the wind's coefficient K, in µΩ·cm, for a current along the jump": {"r²SCAN": 405, "PBEsol": 470, "RPBE": 423, "LAK": 330}, "K with the Fermi level 0.05 eV lower and higher, in r²SCAN": [421, 391], "direction": "As calculated, with the current along the jump, the wind pushes it against the electrons' flow in each method, and their range is 34% of their mean. K's real sign may be the opposite, since this method often had the wrong sign against the few, uncertain measurements in transition metals.", "K for other currents, over the jump's length in their direction, in r²SCAN": {"along c": 143, "across c": 991}, "the size of its mean force at 10 MA/cm², in r²SCAN, eV/µm": 0.41, "the highest energy over the start, with no current, eV": {"r²SCAN": 1.93, "PBEsol": 1.83, "RPBE": 1.73}, "rates": {"about": "The common logarithm of (kT/h) exp(−E/kT), per second, for this jump once the vacancy is there, with the highest energy as E. The prefactor is assumed, so it may be a power of ten or two off. In our tests, larger cells changed such barriers by up to 7%, or by up to about 2.5 powers of ten at 105 °C.", "105 °C": {"r²SCAN": -12.8, "PBEsol": -11.5, "RPBE": -10.2}, "400 °C": {"r²SCAN": -1.3, "PBEsol": -0.6, "RPBE": 0.2}}}, "along the path, in r²SCAN": {"the atom's progress along the jump at each image, Å": [0.04, 0.3, 0.59, 0.91, 1.23, 1.56, 1.88, 2.21, 2.52, 2.81, 3.07], "energy at each image, eV": [0.0, 0.18, 0.62, 1.18, 1.7, 1.93, 1.7, 1.18, 0.62, 0.18, 0.0], "K in each stretch between images, µΩ·cm": [508, 666, 595, 340, 23, 23, 340, 594, 666, 507], "its nearest atoms in r²SCAN, Å": {"at the start": ["2 Si at 2.76", "2 Si at 2.80", "1 Hf at 2.92", "1 Hf at 3.09"], "at the top": ["2 Si at 2.57"]}, "the whole defect's resistivity, µΩ·cm per at.%": {"by our script, with Ziman's formula, along the jump": {"at the start": 72.4, "at the middle image": 93.2}, "at the start, as a mean over directions": {"by that formula": 109.0, "by the program's own solver, in r²SCAN": 97.5}}}, "series": ["The electrons' wind on the host atoms in conductors for wiring"], "structures, in r²SCAN": {"crystal": {"primitive vectors, Å": [[0.0, 0.0, -5.1742], [3.278, -3.278, -2.5871], [-3.278, -3.278, 2.5871]], "atoms, Å": ["Hf 1.0281 -4.3061 -2.5871", "Hf -1.0281 -4.3061 0", "Hf -1.0281 -2.2499 -2.5871", "Hf 1.0281 -2.2499 -5.1742", "Si 0 0 -1.2936", "Si 0 0 -3.8807"], "supercell, in primitive vectors": [[0, 2, 2], [-2, 2, -2], [-3, 0, -2]]}, "the jump's two sites, Å": [[1.0281, -4.3061, -2.5871], [2.2499, -5.5279, -5.1742]], "the atom and its nearest at the start, from its first site": ["Hf 0.03 -0.029 -0.022", "Si 2.25 0.99 -1.308", "Si -0.99 -2.25 -1.308", "Si 2.255 1.035 1.293", "Si -1.035 -2.255 1.294", "Hf -2.037 2.038 -0.013", "Hf 1.223 -1.223 2.564", "Hf -2.079 -0.005 -2.588", "Hf 0.005 2.079 -2.589", "Hf 0.006 2.049 2.575", "Hf -2.05 -0.006 2.575", "Hf 1.22 -3.298 0.055", "Hf 3.297 -1.221 0.055", "Hf 1.23 3.272 -0.008", "Hf -3.271 -1.231 -0.007", "Si 2.25 0.991 -3.869", "Si -0.99 -2.25 -3.869", "Si -1.028 -2.251 3.881", "Si 2.251 1.029 3.881"], "the atom and its nearest at the top, from its first site": ["Hf 0.611 -0.611 -1.293", "Si 2.431 1.209 -1.294", "Si -1.209 -2.431 -1.294", "Hf 1.218 -3.334 0.047", "Hf 0.003 2.112 -2.634", "Hf -2.113 -0.003 -2.633", "Hf 3.335 -1.219 0.046", "Si 2.258 1.015 -3.836", "Si 2.237 1.036 1.25", "Si -1.036 -2.237 1.249", "Si -1.015 -2.258 -3.837", "Hf 3.166 -3.166 -2.568", "Hf -1.944 1.944 -0.02", "Hf 0.032 -0.032 -5.063", "Hf 1.19 -1.19 2.476", "Hf 1.235 3.293 -0.008", "Hf -0.013 -4.515 -2.58", "Hf 4.515 0.013 -2.579", "Hf -3.293 -1.235 -0.008"]}, "run_times": ["r²SCAN relaxation of the perfect crystal (6 atoms): 41 s on 8 vCPUs (AMD EPYC).", "r²SCAN relaxations and nudged elastic band in the DFT code, in which at least one calculation stopped for want of memory (95 atoms): 8,365 s on 16 vCPUs (AMD EPYC).", "r²SCAN relaxations and nudged elastic band in the DFT code (95 atoms): 300 s on one H100.", "r²SCAN single points along a jump, with their models in local orbitals, in the DFT code (95 atoms): 4,250 s on 16 vCPUs (AMD EPYC).", "PBEsol stresses of the perfect crystal, for its volume, in the DFT code (6 atoms): 52 s on 8 vCPUs (AMD EPYC).", "PBEsol single points along a jump, with their models in local orbitals, in the DFT code (95 atoms): 3,389 s on 16 vCPUs (Intel Xeon).", "RPBE stresses of the perfect crystal, for its volume, in the DFT code (6 atoms): 54 s on 8 vCPUs (AMD EPYC).", "RPBE single points along a jump, with their models in local orbitals, in the DFT code (95 atoms): 2,494 s on 16 vCPUs (AMD EPYC).", "LAK stresses of the perfect crystal, for its volume, in the DFT code (6 atoms): 79 s on 8 vCPUs (AMD EPYC).", "LAK single points along a jump, with their models in local orbitals, in the DFT code (95 atoms): 6,293 s on 16 vCPUs (AMD EPYC 9755).", "r²SCAN residual resistivity in the DFT code (95 atoms): 863 s on 16 vCPUs (Intel Xeon)."]}